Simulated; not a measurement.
{"material": "amorphous Al₀.₉Ta₀.₁O₁.₆ on monolayer MoS₂", "family": "amorphous insulators on monolayer channels", "design": {"channel": "MoS2", "host": "Al", "guest": "Ta", "share": 0.1, "nitrogen": 0}, "what": "one periodic stack of amorphous Al₀.₉Ta₀.₁O₁.₆ and monolayer MoS₂, with two interfaces", "formula": "Al45Mo12Ta5H8O84S24", "method": "A stack is periodic, with one perfect trigonal prismatic sheet of 12 formula units between the two faces of a film of the insulator. The film was melted and quenched alone by the learned potential PET-MAD, with every mass set to 25 u, and four hydrogens on each face, which extra anions balance (two H₂O in an oxide). Restraints kept it within 21 Å, the anions apart, and each hydrogen on an anion near its face. That potential, with D3's dispersion, laid the sheet on the film and set the stack's height. Then r²SCAN+rVV10 relaxed its atoms for up to about eight steps at Γ, and r²SCAN at one other k-point lined up the sheet and the film's middle by the potentials at their atoms. The insulator's edges are medians over 6 cells of the glass alone, which PET-MAD quenched and r²SCAN relaxed. They are from PBE0 with 1/ε∞ of exact exchange, in one snapshot of PET-MAD's zero-point and 300 K vibrations. The sheet is cut from the 2H crystal, as r²SCAN+rVV10 relaxes that. Its edges are the free sheet's in HSE06, each moved as spin–orbit coupling moves r²SCAN's. The code is our DFT code, but for the crystal, the spin–orbit shifts and the glass's ε∞, which are VASP's.", "check_against_measurements": {"summary": "This method failed its check, against 20 barriers for holes by photoemission on MoS₂ and WS₂ of one or more layers. A change of insulator was 1.31 eV off (root mean square), where 0.5 was allowed and predicting no change gives 1.28. The values were 1.0 eV off, and the worst, one each of TiO₂ and ZnO, 2.5 eV. Three changes of channel on silica were 0.95 eV off, against 0.57. Six conduction edges by internal photoemission were from 0.4 eV too low to 1.4 eV too high. These figures are from before hydrogen was tethered to the anions in the melt. The channel's gap, which the barrier for electrons subtracts, is unchecked, as are the density, the permittivity and the bonds.", "properties": {}}, "caveats": ["The barriers rest on the dipoles of the film's faces, which the potential and the assumed amount of hydrogen set, and the standard errors leave that out. The potential feels no long-range field, and nothing keeps a film unpolarised. So a stack's barriers are for the film's middle, between faces whose own can differ by 2 eV. An insulator that is grown on a sheet may meet it quite differently, and its screening of the sheet's gap isn't included.", "A stack has a gap if r²SCAN gives it over 0.3 eV at its one k-point. The others are averaged in, and the mean is unsound if they are the majority.", "By our own rule, a cell is partly crystallised if its cations' strongest Bragg peak is over half a perfect crystal's. Glassy ones have 0.15 to 0.4 of it, and some lie between.", "The hybrid's gaps of these glasses can miss those of real films by about 2 eV either way. Silica's is 9.9 eV against a measured 8.9 (Afanas'ev and Stesmans, 2000).", "The quick quench leaves defects in some films, such as molecules of water, or silicon with under four anions."], "against_photoemission": "This very pair wasn't compared. In the check's Al₂O₃ on monolayer MoS₂, the insulator's conduction edge over the channel's valence edge is 0.31 eV above one group's measured value, and the barrier for holes is 0.61 eV below one group's measured value. In the check's Al₂O₃ on multilayer MoS₂, the barrier for holes is within 0.1 eV of the median of 2 series of measurements (whose values span 0.0 eV). This design may miss by another amount.", "this_stack": {"electron_barrier_ev": 1.253, "hole_barrier_ev": 3.815, "r2scan_gap_at_one_k_point_ev": 2.129}, "mean_of_all_stacks": {"electron_barrier_ev": 2.095, "hole_barrier_ev": 2.972, "percent_with_a_gap": 100.0}, "partly_crystallised": false, "strongest_bragg_peak_of_the_cations": 0.224, "closest_pair_across_without_hydrogen": {"atoms": "S–O", "angstrom": 2.88}, "hydrogens_on_no_anion": 0, "oxygens_with_two_or_more_hydrogens": 0, "quench_ps": 15.0, "structure_from_learned_potential": {"lattice_angstrom": [[11.0, 0.0, 0.0], [-5.5, 9.526, 0.0], [0.0, 0.0, 25.972]], "sites_fractional": [["Mo", 0.1772, 0.6546, 0.0547], ["S", 0.8433, 0.3218, 0.9954], ["S", 0.844, 0.3205, 0.1152], ["Mo", 0.3449, 0.9879, 0.0537], ["S", 0.0083, 0.6532, 0.9954], ["S", 0.0115, 0.6563, 0.1149], ["Mo", 0.1772, 0.1552, 0.0544], ["S", 0.8424, 0.8213, 0.9958], ["S", 0.8451, 0.8233, 0.1149], ["Mo", 0.3439, 0.489, 0.0551], ["S", 0.0098, 0.1553, 0.9948], ["S", 0.0112, 0.1562, 0.1144], ["Mo", 0.5105, 0.8212, 0.0551], ["S", 0.1775, 0.4882, 0.995], ["S", 0.1766, 0.4884, 0.1146], ["Mo", 0.5103, 0.3214, 0.0556], ["S", 0.1768, 0.9881, 0.9943], ["S", 0.1799, 0.9886, 0.1129], ["Mo", 0.6762, 0.6544, 0.0557], ["S", 0.3451, 0.3233, 0.9952], ["S", 0.3423, 0.3214, 0.1148], ["Mo", 0.8436, 0.9892, 0.0552], ["S", 0.5108, 0.6549, 0.9954], ["S", 0.5096, 0.6553, 0.1152], ["Mo", 0.6774, 0.155, 0.0551], ["S", 0.3448, 0.8202, 0.9947], ["S", 0.3436, 0.8222, 0.1143], ["Mo", 0.8432, 0.4871, 0.0559], ["S", 0.5123, 0.1568, 0.9949], ["S", 0.5097, 0.1536, 0.1146], ["Mo", 0.0108, 0.8218, 0.0547], ["S", 0.6772, 0.4873, 0.9966], ["S", 0.6765, 0.4882, 0.1158], ["Mo", 0.0103, 0.3218, 0.0548], ["S", 0.6768, 0.9882, 0.9953], ["S", 0.6769, 0.9887, 0.1149], ["O", 0.0577, 0.4294, 0.347], ["O", 0.5904, 0.4851, 0.6471], ["O", 0.5583, 0.8572, 0.7981], ["O", 0.7396, 0.7013, 0.7969], ["O", 0.9534, 0.8468, 0.8777], ["O", 0.6069, 0.8398, 0.4528], ["O", 0.6924, 0.3903, 0.423], ["Al", 0.9947, 0.3068, 0.3937], ["Al", 0.8645, 0.1504, 0.6734], ["O", 0.1226, 0.8774, 0.2984], ["Al", 0.8502, 0.008, 0.3383], ["O", 0.7674, 0.9316, 0.7445], ["Al", 0.924, 0.7816, 0.8147], ["Ta", 0.9789, 0.5412, 0.6778], ["Al", 0.6229, 0.2103, 0.4332], ["Ta", 0.3871, 0.3948, 0.7619], ["O", 0.4762, 0.5444, 0.5803], ["O", 0.6751, 0.7707, 0.6339], ["O", 0.4654, 0.1781, 0.473], ["O", 0.2822, 0.9381, 0.8061], ["Al", 0.9041, 0.7153, 0.5239], ["O", 0.5034, 0.1987, 0.6659], ["Al", 0.1205, 0.8937, 0.6585], ["O", 0.9711, 0.5101, 0.6029], ["O", 0.5139, 0.62, 0.7211], ["O", 0.4224, 0.9708, 0.2871], ["Al", 0.5294, 0.9252, 0.4944], ["O", 0.2198, 0.6567, 0.2904], ["Al", 0.2221, 0.0337, 0.7678], ["O", 0.7343, 0.0462, 0.3078], ["O", 0.0122, 0.7179, 0.6862], ["O", 0.2284, 0.8293, 0.6264], ["Al", 0.8479, 0.8952, 0.621], ["Al", 0.4997, 0.1672, 0.5401], ["O", 0.0305, 0.934, 0.7747], ["Ta", 0.8656, 0.4024, 0.8071], ["O", 0.542, 0.096, 0.3819], ["O", 0.4711, 0.4897, 0.8215], ["O", 0.5038, 0.9368, 0.6499], ["Al", 0.8285, 0.7538, 0.4105], ["Ta", 0.5805, 0.4522, 0.5692], ["O", 0.622, 0.6086, 0.4072], ["O", 0.2441, 0.0263, 0.7002], ["O", 0.1724, 0.5807, 0.6743], ["O", 0.01, 0.0154, 0.3179], ["O", 0.3409, 0.5801, 0.3892], ["Al", 0.0337, 0.3883, 0.5898], ["Al", 0.329, 0.1742, 0.6442], ["O", 0.2326, 0.7861, 0.3652], ["O", 0.8094, 0.7644, 0.4802], ["Al", 0.6279, 0.7582, 0.7658], ["O", 0.8717, 0.3194, 0.4362], ["Al", 0.3282, 0.7634, 0.6591], ["O", 0.2743, 0.2087, 0.7828], ["O", 0.1961, 0.419, 0.5803], ["O", 0.9078, 0.655, 0.3984], ["O", 0.7248, 0.1383, 0.7059], ["O", 0.9715, 0.6539, 0.8112], ["O", 0.7907, 0.207, 0.8035], ["Al", 0.5258, 0.6094, 0.6507], ["O", 0.9619, 0.9116, 0.6696], ["O", 0.4266, 0.9831, 0.5453], ["Al", 0.1854, 0.5999, 0.3623], ["Al", 0.2574, 0.8333, 0.2982], ["Al", 0.5704, 0.0127, 0.3233], ["Al", 0.2952, 0.4386, 0.4359], ["Al", 0.1048, 0.6488, 0.8479], ["Ta", 0.5501, 0.728, 0.3776], ["Al", 0.2526, 0.8403, 0.5594], ["O", 0.7876, 0.418, 0.6916], ["O", 0.6213, 0.8856, 0.5452], ["Al", 0.145, 0.3155, 0.6892], ["Al", 0.6014, 0.879, 0.6135], ["O", 0.9991, 0.3162, 0.6526], ["O", 0.4917, 0.8598, 0.3652], ["Al", 0.3116, 0.1595, 0.4452], ["Al", 0.0169, 0.0961, 0.442], ["O", 0.2487, 0.6734, 0.8099], ["O", 0.9102, 0.5624, 0.4979], ["O", 0.684, 0.5991, 0.8991], ["Al", 0.0106, 0.9233, 0.2616], ["O", 0.7858, 0.5869, 0.571], ["O", 0.2699, 0.0331, 0.3953], ["O", 0.8367, 0.7956, 0.2522], ["O", 0.1097, 0.5778, 0.431], ["Al", 0.6815, 0.0427, 0.77], ["O", 0.1624, 0.1045, 0.488], ["Al", 0.3913, 0.8555, 0.7849], ["Al", 0.6489, 0.541, 0.8368], ["O", 0.916, 0.8945, 0.5603], ["Al", 0.3359, 0.5754, 0.5606], ["Al", 0.1013, 0.9966, 0.5446], ["O", 0.665, 0.3168, 0.5564], ["O", 0.0086, 0.4831, 0.7493], ["Al", 0.5449, 0.0759, 0.6918], ["O", 0.0016, 0.1527, 0.713], ["O", 0.9986, 0.9355, 0.4138], ["O", 0.7135, 0.4243, 0.8227], ["O", 0.994, 0.463, 0.86], ["O", 0.5462, 0.6762, 0.3084], ["O", 0.3307, 0.5544, 0.4885], ["Al", 0.3738, 0.9304, 0.3962], ["O", 0.1219, 0.2954, 0.4358], ["Al", 0.6153, 0.3744, 0.6873], ["O", 0.6542, 0.1118, 0.483], ["Al", 0.2537, 0.6629, 0.4726], ["O", 0.798, 0.0267, 0.6241], ["O", 0.1753, 0.7921, 0.8896], ["O", 0.0902, 0.0222, 0.2082], ["Al", 0.8438, 0.4489, 0.5515], ["Al", 0.9413, 0.9777, 0.7292], ["Al", 0.1044, 0.9504, 0.3596], ["O", 0.5669, 0.4707, 0.5004], ["O", 0.2299, 0.4346, 0.7422], ["O", 0.9042, 0.315, 0.5417], ["O", 0.4186, 0.6957, 0.6218], ["Al", 0.2091, 0.587, 0.7472], ["O", 0.9183, 0.1247, 0.3901], ["O", 0.1822, 0.0374, 0.606], ["Al", 0.5734, 0.4486, 0.4348], ["O", 0.3369, 0.7652, 0.726], ["O", 0.3672, 0.8481, 0.4573], ["O", 0.5398, 0.3794, 0.7437], ["O", 0.2933, 0.3, 0.675], ["O", 0.4217, 0.25, 0.5787], ["Al", 0.9115, 0.5179, 0.4318], ["Al", 0.84, 0.2006, 0.4896], ["O", 0.7586, 0.8402, 0.369], ["O", 0.2577, 0.6897, 0.5407], ["O", 0.384, 0.3408, 0.4249], ["O", 0.0999, 0.8349, 0.5314], ["Al", 0.7441, 0.878, 0.4983], ["O", 0.8816, 0.0627, 0.4892], ["O", 0.5104, 0.0296, 0.7568], ["H", 0.1937, 0.5893, 0.2633], ["H", 0.63, 0.7048, 0.2877], ["H", 0.1861, 0.0959, 0.2095], ["H", 0.803, 0.7807, 0.2173], ["H", 0.9435, 0.9256, 0.8871], ["H", 0.2394, 0.8995, 0.841], ["H", 0.1075, 0.8173, 0.9019], ["H", 0.7734, 0.6823, 0.9052]]}, "structure_after_r2scan": {"lattice_angstrom": [[11.0, 0.0, 0.0], [-5.5, 9.526, 0.0], [0.0, 0.0, 25.972]], "sites_fractional": [["Mo", 0.177, 0.6033, 0.0552], ["S", 0.8427, 0.2701, 0.9951], ["S", 0.8437, 0.2693, 0.1155], ["Mo", 0.3442, 0.9361, 0.0548], ["S", 0.0092, 0.6026, 0.9955], ["S", 0.0107, 0.6029, 0.1157], ["Mo", 0.1764, 0.103, 0.0557], ["S", 0.8431, 0.7695, 0.9967], ["S", 0.8442, 0.7705, 0.1161], ["Mo", 0.3435, 0.4366, 0.0558], ["S", 0.0099, 0.1026, 0.995], ["S", 0.0098, 0.1051, 0.115], ["Mo", 0.5102, 0.7692, 0.0558], ["S", 0.1779, 0.4371, 0.9951], ["S", 0.176, 0.4363, 0.1154], ["Mo", 0.5101, 0.2693, 0.0559], ["S", 0.1766, 0.9372, 0.9956], ["S", 0.1791, 0.936, 0.1149], ["Mo", 0.6763, 0.6023, 0.0562], ["S", 0.3438, 0.2699, 0.9957], ["S", 0.3428, 0.2691, 0.116], ["Mo", 0.8435, 0.9371, 0.0558], ["S", 0.5104, 0.6025, 0.9958], ["S", 0.5098, 0.6029, 0.1162], ["Mo", 0.6769, 0.103, 0.0554], ["S", 0.3444, 0.7691, 0.995], ["S", 0.3433, 0.7697, 0.1155], ["Mo", 0.8429, 0.436, 0.0558], ["S", 0.5109, 0.1039, 0.9951], ["S", 0.51, 0.102, 0.1155], ["Mo", 0.0107, 0.7698, 0.0558], ["S", 0.6761, 0.4358, 0.9959], ["S", 0.6766, 0.4356, 0.1162], ["Mo", 0.0099, 0.2702, 0.0548], ["S", 0.6768, 0.9357, 0.9955], ["S", 0.6767, 0.9366, 0.1158], ["O", 0.0611, 0.444, 0.3461], ["O", 0.5919, 0.5016, 0.6468], ["O", 0.5543, 0.8687, 0.7979], ["O", 0.7367, 0.7137, 0.7973], ["O", 0.953, 0.8627, 0.8771], ["O", 0.6159, 0.8546, 0.4534], ["O", 0.6941, 0.4036, 0.4247], ["Al", 0.9992, 0.3218, 0.3928], ["Al", 0.8617, 0.1654, 0.6741], ["O", 0.1217, 0.8853, 0.3001], ["Al", 0.8544, 0.0231, 0.3368], ["O", 0.7641, 0.944, 0.7444], ["Al", 0.922, 0.7951, 0.8151], ["Ta", 0.9764, 0.5551, 0.678], ["Al", 0.621, 0.2234, 0.4336], ["Ta", 0.3832, 0.4073, 0.763], ["O", 0.4744, 0.5581, 0.5805], ["O", 0.6726, 0.7859, 0.6336], ["O", 0.4655, 0.1917, 0.4734], ["O", 0.2779, 0.9494, 0.8059], ["Al", 0.9041, 0.7223, 0.5218], ["O", 0.5012, 0.2131, 0.6657], ["Al", 0.1174, 0.9069, 0.658], ["O", 0.9676, 0.5217, 0.6032], ["O", 0.5124, 0.6345, 0.7209], ["O", 0.4236, 0.9848, 0.2886], ["Al", 0.5355, 0.9385, 0.4931], ["O", 0.2241, 0.6703, 0.2897], ["Al", 0.2184, 0.0453, 0.7676], ["O", 0.7376, 0.0602, 0.3066], ["O", 0.01, 0.7321, 0.6864], ["O", 0.2243, 0.8415, 0.6259], ["Al", 0.8447, 0.9122, 0.6206], ["Al", 0.497, 0.1795, 0.5407], ["O", 0.0272, 0.9453, 0.7738], ["Ta", 0.8621, 0.4133, 0.8062], ["O", 0.5447, 0.1115, 0.3816], ["O", 0.4695, 0.5022, 0.8222], ["O", 0.4997, 0.9503, 0.6501], ["Al", 0.8312, 0.7675, 0.4101], ["Ta", 0.5782, 0.4655, 0.5692], ["O", 0.6264, 0.6231, 0.4066], ["O", 0.2416, 0.0394, 0.6998], ["O", 0.1695, 0.5937, 0.674], ["O", 0.0139, 0.0295, 0.3167], ["O", 0.3453, 0.595, 0.3889], ["Al", 0.032, 0.4018, 0.5898], ["Al", 0.3255, 0.1867, 0.6441], ["O", 0.2384, 0.7988, 0.3653], ["O", 0.8134, 0.7771, 0.4796], ["Al", 0.6255, 0.7709, 0.7663], ["O", 0.8778, 0.3353, 0.4357], ["Al", 0.3247, 0.7766, 0.6589], ["O", 0.27, 0.2201, 0.7827], ["O", 0.1943, 0.4336, 0.5794], ["O", 0.9094, 0.6671, 0.3986], ["O", 0.7211, 0.1521, 0.7062], ["O", 0.9692, 0.6666, 0.8109], ["O", 0.7886, 0.218, 0.8031], ["Al", 0.5247, 0.624, 0.6508], ["O", 0.959, 0.9253, 0.6686], ["O", 0.4237, 0.9966, 0.5455], ["Al", 0.1903, 0.6136, 0.3616], ["Al", 0.259, 0.8454, 0.2982], ["Al", 0.5745, 0.0282, 0.323], ["Al", 0.2993, 0.4544, 0.4358], ["Al", 0.1007, 0.6588, 0.8479], ["Ta", 0.5566, 0.7455, 0.3781], ["Al", 0.2502, 0.8542, 0.559], ["O", 0.7852, 0.4315, 0.6927], ["O", 0.6227, 0.9008, 0.5454], ["Al", 0.1426, 0.3272, 0.6894], ["Al", 0.5976, 0.8933, 0.6136], ["O", 0.9978, 0.3293, 0.6526], ["O", 0.4982, 0.8769, 0.3659], ["Al", 0.3129, 0.1737, 0.445], ["Al", 0.0195, 0.1112, 0.4409], ["O", 0.2455, 0.6842, 0.8097], ["O", 0.9116, 0.5717, 0.4976], ["O", 0.6901, 0.6022, 0.8992], ["Al", 0.0138, 0.933, 0.2616], ["O", 0.7855, 0.5999, 0.57], ["O", 0.2726, 0.0471, 0.395], ["O", 0.8371, 0.8096, 0.2534], ["O", 0.1133, 0.5925, 0.4305], ["Al", 0.6774, 0.0538, 0.7701], ["O", 0.1631, 0.1179, 0.4875], ["Al", 0.3873, 0.867, 0.7851], ["Al", 0.6481, 0.5519, 0.8367], ["O", 0.9094, 0.9174, 0.5585], ["Al", 0.3349, 0.5902, 0.5604], ["Al", 0.097, 0.011, 0.5443], ["O", 0.6623, 0.3294, 0.5569], ["O", 0.007, 0.4955, 0.7488], ["Al", 0.5413, 0.0895, 0.6922], ["O", 0.9988, 0.1651, 0.7129], ["O", 0.0015, 0.9503, 0.4131], ["O", 0.7091, 0.4342, 0.8199], ["O", 0.9898, 0.4732, 0.8589], ["O", 0.5537, 0.6983, 0.3083], ["O", 0.3336, 0.5703, 0.4883], ["Al", 0.3777, 0.9453, 0.3955], ["O", 0.1267, 0.3106, 0.4349], ["Al", 0.6133, 0.3888, 0.6874], ["O", 0.656, 0.1263, 0.4824], ["Al", 0.2565, 0.6784, 0.472], ["O", 0.7937, 0.0422, 0.6248], ["O", 0.1738, 0.801, 0.8896], ["O", 0.1002, 0.0226, 0.2078], ["Al", 0.8411, 0.46, 0.5516], ["Al", 0.9376, 0.9895, 0.7289], ["Al", 0.1073, 0.9654, 0.3593], ["O", 0.5672, 0.4872, 0.5003], ["O", 0.2273, 0.4472, 0.742], ["O", 0.9017, 0.3272, 0.5419], ["O", 0.4158, 0.71, 0.6212], ["Al", 0.2064, 0.6, 0.747], ["O", 0.9232, 0.1402, 0.3884], ["O", 0.1789, 0.0508, 0.6055], ["Al", 0.5763, 0.4639, 0.435], ["O", 0.3322, 0.7784, 0.7258], ["O", 0.373, 0.8632, 0.4569], ["O", 0.5337, 0.392, 0.7428], ["O", 0.2901, 0.3128, 0.674], ["O", 0.4195, 0.2639, 0.5785], ["Al", 0.9144, 0.5304, 0.4314], ["Al", 0.8418, 0.2159, 0.4888], ["O", 0.7636, 0.8559, 0.3685], ["O", 0.255, 0.7035, 0.5399], ["O", 0.3872, 0.3554, 0.4251], ["O", 0.094, 0.8475, 0.5323], ["Al", 0.7545, 0.8947, 0.5011], ["O", 0.8852, 0.0803, 0.4878], ["O", 0.5065, 0.0413, 0.7569], ["H", 0.1947, 0.6025, 0.2626], ["H", 0.6371, 0.7222, 0.2879], ["H", 0.1996, 0.0851, 0.2067], ["H", 0.805, 0.781, 0.2187], ["H", 0.9567, 0.9479, 0.8878], ["H", 0.2361, 0.9118, 0.8409], ["H", 0.1095, 0.827, 0.9046], ["H", 0.7709, 0.6927, 0.9063]]}, "definitions": "The barrier for holes is the channel's valence edge less the insulator's, and that for electrons is the insulator's conduction edge less the channel's. By our own rule, the glass's valence edge passes over one filled level for every 20 anions, which in oxides usually puts it 0.2 to 0.7 eV under the highest, and with nitrogen can put it further. Its conduction edge passes over up to as many empty levels that are spread over fewer than ten atoms.", "run_times": ["r²SCAN and HSE06 on the channel in our DFT code, 2 runs (3 to 12 atoms): 8 to 30 s each on 16 vCPUs (AMD EPYC, Intel Xeon).", "melt, quench and vibrations of the glass with PET-MAD, 6 runs (120 atoms): 1,662 to 2,682 s each on 4 vCPUs (AMD EPYC).", "r²SCAN relaxation of the glass in our DFT code, 6 runs (120 atoms): 97 to 299 s each on 16 vCPUs (AMD EPYC, Intel Xeon).", "levels of the glass in our DFT code, once with HSE06 and twice with dielectric-dependent PBE0, 6 runs (120 atoms): 149 to 371 s each on 16 vCPUs (AMD EPYC, Intel Xeon).", "melt and quench of the film with PET-MAD, 16 runs (142 atoms): 1,902 to 4,614 s each on 4 vCPUs (AMD EPYC).", "relaxation of the sheet on the film with PET-MAD and D3, 16 runs (178 atoms): 431 to 839 s each on 4 vCPUs (AMD EPYC).", "r²SCAN+rVV10 relaxation of the stack in our DFT code, 16 runs (178 atoms): 46 to 203 s each on 16 vCPUs (AMD EPYC, Intel Xeon)."]}